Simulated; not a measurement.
{"material": "amorphous SiO₂/largely crystalline HfO₂ with an oxide layer of 50% Be and 50% Nb, at 10.9×10¹⁴ cations/cm²", "family": "thinner and thicker dipole layers between amorphous silica and largely crystalline hafnia", "design": {"dopant": "Nb", "codopant": "Be", "share": 50, "cations": 12}, "added_cations_1e14_per_cm2": {"Be": 5.44, "Nb": 5.44}, "method": "Learned potentials made this structure. NEP89 quenched the two films, and PET-MAD relaxed them, and then, with every mass set to 25 u, melted the middle of the stack at 5000 K, held it at 3200 K for 4.5 ps, cooled it to 1400 K in 9 ps and then to 100 K, and relaxed it. r²SCAN at 500 eV (PAW, Γ point, dipole correction) then relaxed it for up to 12 steps, towards 0.12 eV/Å. Atoms tagged 0 stayed where the potentials put them, and those tagged 2 moved as one body. The undoped stacks' and crystalline oxides' values were calculated beforehand in the DFT code, with the same PAW files. A threshold shift is the vacuum step of a blank, which is the same stack with a layer of HfO₂, less this stack's. The blank's layer has as many cations as this one. What HSE06 adds to the blank is taken from a blank with eight. No cell was tested for whether bonds still join the silica to the hafnia.", "check_against_measurements": "At this dose the method failed its check. With La, Al and Y, mean shifts from the blank were 0.37 V off, where predicting no shift gives 0.29, though the three came out in the measured order. From the stack with no layer, which wasn't the check's zero, they were 0.20 V off. The measured values were interpolated or scaled from other doses, and the other elements and quantities are unchecked at this one. No measured shift was compared for Be. No measured shift was compared for Nb.", "limits": "There is no silicon channel, gate metal or fixed charge, and the layer was put at the interface by hand. The potentials have no explicit long-range electrostatics. PET-MAD's energies favour large dipoles more than r²SCAN's do, so it probably exaggerates differences between layers. The slab's free faces can set its gap. The melt's height is fixed by an assumed volume for each oxide, which the added thickness mostly repeats.", "note": "This is one small glass. Its step scatters from glass to glass by 0.6 to 1.2 V, depending on the layer, so only the mean of many is a prediction. A state's shares are as the DFT code divides it among the atoms, and another division would give other shares.", "zero_of_the_shifts": "The blank only adds HfO₂ to HfO₂, which should shift nothing, yet its vacuum step lies 0.41 ± 0.05 V from that of the stack with no layer, for an unknown cause. So the zero of these shifts is unsure by about that much, and those from the blank were mostly more negative than the measured ones. This layer's mean shift is negative from the blank and positive from the stack with no layer, so the calculation doesn't show which way it moves a threshold.", "threshold_shift_of_all_cells_V": {"mean": -0.128, "standard_error": 0.07, "cells": 126, "mean_from_the_stack_with_no_layer": 0.292}, "r2SCAN": {"vacuum_step_hafnia_less_silica_eV": -1.968, "slab_gap_eV": 3.348, "highest_filled_state_shares": {"Si": 0.01, "O": 0.93, "Hf": 0.02, "Be": 0.03, "Nb": 0.01}, "lowest_empty_state_shares": {"Si": 0.01, "O": 0.31, "Hf": 0.04, "Be": 0.01, "Nb": 0.63}, "threshold_shift_V": -0.147, "largest_force_left_eV_per_angstrom": 0.1, "dopants": {"Be": {"effective_coordination_number": 3.4, "oxygen_bond_angstrom": 1.576, "share_of_its_oxygens_on_Si": 0.33, "share_of_its_oxygens_on_Hf": 0.39}, "Nb": {"effective_coordination_number": 4.75, "oxygen_bond_angstrom": 1.929, "share_of_its_oxygens_on_Si": 0.31, "share_of_its_oxygens_on_Hf": 0.38}}, "Si_O_Si_bridges": 40, "oxygens_on_one_Si": 16, "O_O_bonds": 0}, "structure_from_the_learned_potentials": {"cell_angstrom": [10.5, 10.5, 30.0], "elements": "Si O Si O Si O Si Si O O O Si O Si O O O Si O O O O Si O Si O O O O Si O O O O O O Si Si Si Si Si O O O O O Si O O O O O O O O O Si O O O Si Si O O O Si O Si O O Si Si O O Hf Hf O O Hf O Hf O O O O Hf Hf O Hf O Hf O O Hf O O O O O Hf O Hf O O O O Hf O O O O Hf O O Hf O O Hf Hf O O Hf O Hf Hf O Hf O O O Hf O O O Hf O O O O O O Hf Hf O O Be O Nb O Be Be Nb O O O O Nb O Nb Be O O O O Nb O O Be O O O Nb O O Be O O", "tags": "010100001111110111111101100110010010111010000111100000100001010011010010121221122121122112221112211121211111221211112211122212121221221222121222111111111111111111111111111111111", "positions_angstrom": [[3.743, 9.258, 7.412], [4.782, 4.017, 10.901], [0.996, 9.025, 6.57], [3.828, 1.575, 10.99], [5.669, 6.847, 7.578], [3.729, 0.395, 7.625], [1.188, 6.043, 6.251], [9.689, 3.949, 6.019], [8.951, 9.072, 12.773], [2.183, 7.942, 12.765], [9.17, 3.87, 12.97], [8.735, 1.24, 9.478], [1.19, 7.783, 10.345], [1.469, 4.227, 10.992], [6.398, 7.084, 9.003], [8.151, 6.543, 13.562], [3.161, 2.436, 14.622], [5.389, 4.524, 19.7], [0.176, 4.632, 10.094], [8.947, 10.457, 10.459], [5.814, 5.297, 12.901], [1.142, 3.357, 12.269], [3.985, 4.706, 6.372], [6.773, 10.348, 11.863], [3.977, 3.574, 15.425], [5.349, 4.508, 5.446], [6.988, 3.467, 7.28], [8.855, 2.518, 10.496], [2.242, 0.398, 12.885], [10.188, 5.199, 8.685], [9.614, 4.097, 7.647], [8.788, 1.254, 12.792], [8.946, 6.193, 8.97], [3.477, 3.138, 6.611], [2.106, 5.644, 11.531], [4.702, 2.614, 8.692], [6.147, 4.388, 11.659], [8.849, 7.488, 12.432], [3.956, 2.93, 10.095], [4.295, 1.884, 7.308], [8.459, 2.722, 12.074], [2.595, 9.152, 6.262], [4.532, 5.652, 7.622], [8.241, 4.316, 5.314], [0.747, 9.041, 8.181], [2.464, 3.509, 9.914], [1.318, 7.023, 11.749], [8.002, 7.455, 11.058], [10.329, 6.845, 12.312], [8.18, 1.117, 6.276], [0.695, 7.567, 5.904], [9.844, 1.242, 8.285], [0.072, 10.287, 6.082], [0.232, 5.026, 5.433], [1.923, 10.309, 10.303], [2.716, 5.594, 5.847], [6.854, 4.629, 6.129], [5.634, 1.477, 6.495], [7.288, 1.22, 8.687], [6.861, 2.997, 12.14], [9.772, 1.103, 6.634], [8.346, 10.351, 11.981], [5.046, 8.304, 7.075], [3.22, 8.6, 8.805], [7.145, 5.056, 10.562], [7.619, 6.434, 9.868], [6.85, 6.189, 6.638], [1.757, 8.945, 9.424], [0.929, 5.877, 7.862], [10.278, 2.436, 5.835], [2.953, 0.314, 11.429], [7.044, 1.832, 7.19], [9.862, 9.947, 19.1], [3.015, 2.886, 22.673], [5.234, 1.189, 19.051], [1.766, 6.378, 24.26], [5.87, 4.632, 24.683], [0.356, 2.427, 14.56], [3.093, 9.826, 20.572], [0.62, 4.629, 24.686], [1.767, 2.88, 24.26], [4.178, 1.123, 21.071], [8.265, 2.88, 22.674], [3.731, 2.47, 18.96], [9.181, 4.654, 20.897], [9.678, 8.128, 23.155], [7.017, 2.881, 24.26], [4.146, 9.688, 11.774], [2.58, 2.631, 20.527], [0.622, 8.129, 24.68], [4.429, 8.132, 23.155], [5.544, 9.882, 22.87], [4.167, 4.631, 20.837], [7.15, 3.588, 17.185], [4.22, 5.174, 15.018], [0.622, 1.131, 24.682], [8.264, 6.383, 22.673], [7.077, 0.834, 20.081], [3.98, 7.819, 16.782], [5.726, 0.935, 15.628], [3.063, 4.634, 24.632], [8.08, 6.6, 20.527], [0.292, 6.377, 22.87], [1.585, 4.43, 20.758], [8.34, 3.202, 15.465], [9.527, 8.108, 20.99], [8.439, 9.957, 20.56], [7.583, 0.401, 15.273], [0.294, 2.881, 22.869], [3.013, 9.88, 22.672], [5.536, 4.582, 18.056], [9.679, 4.628, 23.156], [10.184, 4.889, 17.297], [9.712, 1.28, 17.092], [0.8, 0.825, 18.426], [1.762, 8.219, 20.425], [8.314, 1.134, 24.631], [1.765, 9.879, 24.257], [0.22, 8.032, 19.091], [0.937, 2.721, 18.963], [2.623, 9.553, 15.048], [9.679, 1.131, 23.156], [5.871, 1.13, 24.685], [7.015, 6.381, 24.258], [7.991, 2.684, 20.565], [3.064, 8.131, 24.63], [2.576, 6.226, 20.559], [3.063, 1.132, 24.625], [7.018, 8.38, 20.41], [8.311, 4.632, 24.628], [4.429, 4.632, 23.156], [9.36, 1.246, 21.065], [8.314, 8.131, 24.632], [8.263, 9.882, 22.674], [10.463, 4.426, 19.196], [5.543, 2.881, 22.871], [3.014, 6.381, 22.673], [5.872, 8.133, 24.682], [8.482, 3.421, 18.75], [0.29, 9.88, 22.87], [4.275, 8.016, 21.07], [4.431, 1.131, 23.154], [7.017, 9.881, 24.261], [5.543, 6.383, 22.868], [2.591, 10.275, 18.646], [9.011, 6.1, 17.194], [1.221, 8.657, 17.462], [3.464, 5.843, 16.991], [3.205, 3.934, 16.806], [5.495, 8.579, 20.259], [0.417, 5.657, 16.056], [8.804, 5.228, 14.768], [6.065, 3.055, 20.044], [6.498, 1.679, 17.502], [4.521, 0.118, 16.952], [4.898, 9.731, 19.466], [1.661, 1.084, 14.677], [7.68, 5.428, 16.427], [9.227, 1.323, 15.354], [0.24, 3.681, 13.487], [5.013, 10.391, 13.982], [9.649, 6.667, 15.832], [1.835, 6.209, 16.433], [4.671, 7.499, 13.91], [3.6, 8.875, 13.553], [3.555, 6.136, 18.832], [8.968, 6.809, 18.689], [4.946, 5.954, 13.883], [0.948, 6.189, 19.266], [1.829, 0.853, 16.567], [6.459, 5.622, 20.211], [2.949, 9.351, 16.955], [0.172, 4.893, 14.609], [0.015, 0.048, 14.778], [5.472, 10.353, 12.478], [1.605, 0.859, 20.532], [5.494, 2.961, 15.551]]}, "structure_after_r2SCAN": {"cell_angstrom": [10.5, 10.5, 30.0], "elements": "Si O Si O Si O Si Si O O O Si O Si O O O Si O O O O Si O Si O O O O Si O O O O O O Si Si Si Si Si O O O O O Si O O O O O O O O O Si O O O Si Si O O O Si O Si O O Si Si O O Hf Hf O O Hf O Hf O O O O Hf Hf O Hf O Hf O O Hf O O O O O Hf O Hf O O O O Hf O O O O Hf O O Hf O O Hf Hf O O Hf O Hf Hf O Hf O O O Hf O O O Hf O O O O O O Hf Hf O O Be O Nb O Be Be Nb O O O O Nb O Nb Be O O O O Nb O O Be O O O Nb O O Be O O", "tags": "010100001111110111111101100110010010111010000111100000100001010011010010121221122121122112221112211121211111221211112211122212121221221222121222111111111111111111111111111111111", "positions_angstrom": [[3.743, 9.258, 7.412], [4.75, 3.941, 10.956], [0.996, 9.025, 6.57], [3.824, 1.495, 10.956], [5.669, 6.847, 7.578], [3.729, 0.395, 7.625], [1.188, 6.043, 6.251], [9.689, 3.949, 6.019], [8.947, 8.991, 12.746], [2.178, 7.878, 12.699], [9.175, 3.764, 12.972], [8.736, 1.2, 9.469], [1.21, 7.674, 10.284], [1.451, 4.148, 10.975], [6.398, 7.084, 9.003], [8.216, 6.465, 13.614], [3.202, 2.262, 14.58], [5.405, 4.154, 19.671], [0.17, 4.601, 10.084], [8.953, 10.395, 10.423], [5.92, 5.204, 12.895], [1.128, 3.245, 12.232], [3.985, 4.706, 6.372], [6.778, 10.268, 11.805], [4.048, 3.391, 15.359], [5.349, 4.508, 5.446], [6.988, 3.467, 7.28], [8.896, 2.456, 10.501], [2.293, 0.279, 12.873], [10.188, 5.199, 8.685], [9.614, 4.097, 7.647], [8.782, 1.154, 12.777], [8.946, 6.193, 8.97], [3.477, 3.138, 6.611], [2.099, 5.55, 11.538], [4.702, 2.614, 8.692], [6.164, 4.303, 11.623], [8.853, 7.4, 12.438], [3.945, 2.875, 10.098], [4.295, 1.884, 7.308], [8.465, 2.625, 12.064], [2.595, 9.152, 6.262], [4.532, 5.652, 7.622], [8.241, 4.316, 5.314], [0.747, 9.041, 8.181], [2.452, 3.443, 9.898], [1.317, 6.937, 11.701], [7.955, 7.341, 11.103], [10.328, 6.77, 12.262], [8.18, 1.117, 6.276], [0.695, 7.567, 5.904], [9.844, 1.242, 8.285], [0.072, 10.287, 6.082], [0.232, 5.026, 5.433], [1.883, 10.236, 10.325], [2.716, 5.594, 5.847], [6.854, 4.629, 6.129], [5.634, 1.477, 6.495], [7.288, 1.22, 8.687], [6.872, 2.905, 12.084], [9.772, 1.103, 6.634], [8.347, 10.262, 11.939], [5.046, 8.304, 7.075], [3.22, 8.6, 8.805], [7.107, 4.973, 10.478], [7.6, 6.382, 9.855], [6.85, 6.189, 6.638], [1.748, 8.892, 9.419], [0.929, 5.877, 7.862], [10.278, 2.436, 5.835], [2.967, 0.227, 11.402], [7.044, 1.832, 7.19], [9.858, 9.61, 19.056], [3.009, 2.54, 22.624], [5.235, 0.861, 18.981], [1.76, 6.032, 24.211], [5.863, 4.287, 24.634], [0.385, 2.263, 14.542], [3.11, 9.508, 20.512], [0.613, 4.283, 24.637], [1.76, 2.535, 24.211], [4.186, 0.79, 21.01], [8.258, 2.534, 22.625], [3.787, 2.238, 18.946], [9.216, 4.304, 20.877], [9.672, 7.782, 23.106], [7.01, 2.535, 24.211], [4.157, 9.583, 11.695], [2.581, 2.311, 20.479], [0.616, 7.783, 24.631], [4.422, 7.787, 23.106], [5.537, 9.536, 22.821], [4.181, 4.299, 20.8], [7.208, 3.328, 17.141], [4.27, 4.99, 14.959], [0.615, 0.785, 24.634], [8.257, 6.038, 22.624], [7.101, 0.493, 19.965], [3.991, 7.597, 16.707], [5.761, 0.738, 15.581], [3.056, 4.288, 24.583], [8.081, 6.246, 20.502], [0.286, 6.031, 22.821], [1.607, 4.124, 20.705], [8.381, 2.959, 15.415], [9.543, 7.768, 20.94], [8.426, 9.615, 20.497], [7.599, 0.191, 15.197], [0.288, 2.535, 22.82], [3.006, 9.534, 22.623], [5.606, 4.271, 18.041], [9.673, 4.283, 23.108], [10.218, 4.562, 17.252], [9.736, 0.995, 17.034], [0.797, 0.494, 18.391], [1.779, 7.916, 20.356], [8.307, 0.788, 24.582], [1.759, 9.533, 24.208], [0.235, 7.701, 19.058], [0.937, 2.387, 18.944], [2.665, 9.373, 15.005], [9.673, 0.785, 23.107], [5.864, 0.785, 24.636], [7.008, 6.036, 24.21], [8.01, 2.35, 20.511], [3.057, 7.785, 24.581], [2.623, 5.92, 20.496], [3.057, 0.787, 24.576], [7.021, 8.019, 20.366], [8.304, 4.286, 24.579], [4.422, 4.286, 23.107], [9.348, 0.893, 21.022], [8.308, 7.786, 24.583], [8.257, 9.536, 22.625], [10.497, 4.122, 19.16], [5.536, 2.535, 22.822], [3.007, 6.035, 22.624], [5.865, 7.788, 24.634], [8.51, 3.128, 18.718], [0.284, 9.534, 22.821], [4.282, 7.668, 21.023], [4.425, 0.785, 23.105], [7.011, 9.535, 24.212], [5.536, 6.037, 22.82], [2.692, 10.103, 18.6], [9.052, 5.776, 17.192], [1.269, 8.471, 17.491], [3.511, 5.637, 16.955], [3.31, 3.729, 16.76], [5.502, 8.22, 20.199], [0.449, 5.393, 16.061], [8.83, 5.062, 14.735], [6.083, 2.696, 20.038], [6.51, 1.44, 17.448], [4.578, -0.128, 16.91], [4.924, 9.383, 19.416], [1.686, 0.918, 14.655], [7.714, 5.186, 16.386], [9.246, 1.106, 15.293], [0.258, 3.529, 13.476], [5.031, 10.238, 13.909], [9.695, 6.43, 15.889], [1.852, 5.957, 16.464], [4.666, 7.346, 13.845], [3.626, 8.748, 13.488], [3.656, 5.886, 18.8], [9.012, 6.417, 18.687], [4.986, 5.819, 13.849], [1.026, 5.875, 19.179], [1.846, 0.616, 16.537], [6.484, 5.236, 20.218], [2.986, 9.146, 16.911], [0.206, 4.736, 14.582], [0.056, -0.136, 14.68], [5.472, 10.228, 12.402], [1.606, 0.519, 20.503], [5.559, 2.763, 15.483]]}, "run_times": ["melt and quench of 2 cells with the learned potential PET-MAD, 64 runs (177 atoms): 2,100 to 5,420 s each on 4 vCPUs (AMD EPYC, Intel Xeon).", "r²SCAN relaxation, 127 runs (177 atoms): 115 to 738 s each on 16 vCPUs (AMD EPYC, Intel Xeon).", "HSE06 single point, 4 runs (177 atoms): 435 to 541 s each on 16 vCPUs (AMD EPYC)."]}